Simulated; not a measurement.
{"material": "Zn(0001) on SiO₂(100) (rutile structure)", "family": "metal films on oxides and halides", "design": {"metal": "Zn(0001)", "substrate": "r-SiO2(100)"}, "interface": "Zn(0001) on SiO₂(100) (rutile structure)", "metal_structure": "hcp", "model": "A clean film on a clean face, at 0 K. It is strained to a common cell with at least six of its atoms to a layer, and never to a smaller one or a multiple of that, even where the two lattices match, so it usually meets the face at many different sites. The work of adhesion is the work to part them, or twice the metal's surface energy if that is less. The contact angle follows from it by the Young–Dupré equation.", "method": "r²SCAN+rVV10 with PAW at 450 eV, in the DFT code. The learned potential PET-MAD searched for the face's reconstruction and the film's placing, and DFT relaxed the lowest that it found, with the ceramic's lower half held and the film's outer layers rigid. There is no dipole correction. Each material's crystal and surface energy, and an insulator's band edges, were calculated once beforehand, and aren't among this design's timed runs.", "check_against_measurements": {"summary": "The work of adhesion was compared with published wetting, mostly read at second hand (Harding 1970, Ogino 1973, Li 1992, Gladkikh 2015, and others). Nearly all is of liquid drops, whose works were divided by 0.78, the median ratio of the liquids' measured tensions to the calculated surface energies. On 46 pairs, changes were 0.73 J/m² off, against 0.84 for predicting none, but changes of substrate alone were no better than predicting none, and Fe, Co and Ni on silica came out about 1 J/m² too low. So the least change is supported only for a change of metal. A single contact angle, fitted to all pairs, does better, at 0.60. Pairs that reacted in the laboratory were left out, though some are allowed here, such as Ti on MgO. The angle was not scored, and the height and the barrier are unchecked. Three pairs that were found later, on Y₂O₃ and BaTiO₃, were missed by 0.4 to 0.6 J/m², and leave those figures nearly as they are. Only 16 of the listed crystals were compared, so the rest are unchecked, as are films of Sb, Bi and compounds.", "properties": {"work of adhesion": {"bar": "missed, with an error in a change of 0.73 J/m² where at most 0.45 was allowed, and 73% of signs right where 80% were needed", "least_change_taken_as_resolved": "0.8 J/m²"}}, "failed": {"a work of adhesion's change between two substrates": "an error in a change of 0.68 J/m², against a bar of 0.45 and 0.60 for predicting no change"}}, "caution": "Some of these results are doubtful; see the notes after them.", "work_of_adhesion_J_per_m2": 0.3, "work_to_part_J_per_m2": 0.3, "work_to_part_before_sides_relax_J_per_m2": 0.31, "work_to_part_by_PET_MAD_J_per_m2": 0.35, "contact_angle_degrees": 119, "metal_surface_energy_J_per_m2": 0.58, "ceramic_surface_energy_mean_of_both_faces_J_per_m2": 1.63, "in_the_top_angstrom_of_a_cell_of_the_bare_face": "1 O and 1 Si", "area_angstrom2": 55.7, "film_principal_strains": [-0.0185, -0.0436], "angle_as_laid_between_film_shortest_in_plane_bond_and_face_shortest_repeat_degrees": 19.2, "k_mesh": [4, 3, 1], "electron_barrier_with_HSE06_edges_eV": 1.91, "ceramic_HSE06_gap_on_its_mesh_eV": 7.74, "barrier_range_over_the_middle_atoms_eV": 0.06, "barrier_definition": "The bulk's HSE06 conduction edge, lined up on the electrostatic potential at the slab's middle atoms, less the slab's r²SCAN+rVV10 Fermi level. The range is the span of those atoms' line-ups. That span is between single sites of a thin, relaxed slab, and isn't the mean's error. In 173 test designs the innermost atoms alone moved the mean by at most about 0.25 eV.", "bulk_HSE06_and_r2SCAN_edges_seconds_on_16_CPUs": 4, "crystals": ["SiO₂ is indexed in P42/mnm, with a = 4.175 Å, c = 2.668 Å, as DFT relaxed it. It started from the Crystallography Open Database's entry 9005796, which PET-MAD relaxed first."], "structure_relaxed_by_PET_MAD": {"cell_angstrom": [[-4.175, -5.336, 0.0], [8.351, -2.668, 0.0], [0.0, 0.0, 29.547]], "elements": ["O", "O", "O", "O", "O", "Si", "Si", "Si", "Si", "Si", "O", "O", "O", "O", "O", "O", "O", "O", "O", "O", "Si", "Si", "Si", "Si", "Si", "O", "O", "O", "O", "O", "O", "O", "O", "O", "O", "Si", "Si", "Si", "Si", "Si", "O", "O", "O", "O", "O", "O", "O", "O", "O", "O", "Si", "Si", "Si", "Si", "Si", "O", "O", "O", "O", "O", "Zn", "Zn", "Zn", "Zn", "Zn", "Zn", "Zn", "Zn", "Zn", "Zn", "Zn", "Zn", "Zn", "Zn", "Zn", "Zn", "Zn", "Zn", "Zn", "Zn", "Zn", "Zn", "Zn", "Zn", "Zn", "Zn", "Zn", "Zn", "Zn", "Zn", "Zn", "Zn", "Zn", "Zn", "Zn", "Zn", "Zn", "Zn", "Zn", "Zn"], "positions_angstrom": [[0.577, -4.003, 5.5], [4.752, -6.671, 5.5], [0.577, -1.336, 5.5], [4.752, -4.003, 5.5], [0.577, -6.671, 5.5], [4.276, -5.337, 6.406], [0.1, -5.337, 6.406], [4.276, -2.669, 6.406], [0.1, -2.669, 6.406], [-4.075, -5.337, 6.406], [3.252, -4.002, 7.15], [-0.924, -4.002, 7.15], [3.252, -1.334, 7.15], [-0.924, -1.334, 7.15], [3.252, -6.67, 7.15], [1.236, -5.336, 7.694], [-2.939, -5.336, 7.694], [1.236, -2.668, 7.694], [5.412, -5.336, 7.694], [5.412, -2.668, 7.694], [2.095, -4.002, 8.477], [-2.08, -4.002, 8.477], [2.095, -1.334, 8.477], [6.271, -4.002, 8.477], [2.095, -6.67, 8.477], [2.899, -5.336, 9.29], [-1.277, -5.336, 9.29], [2.899, -2.668, 9.29], [-1.277, -2.668, 9.29], [7.074, -2.668, 9.29], [0.814, -4.004, 9.808], [4.985, -6.67, 9.805], [0.811, -1.335, 9.806], [4.988, -4.001, 9.805], [0.815, -6.668, 9.809], [4.16, -5.336, 10.565], [-0.018, -5.335, 10.569], [4.158, -2.667, 10.565], [-0.015, -2.669, 10.571], [-4.189, -5.337, 10.569], [3.297, -4.001, 11.38], [-0.878, -4.003, 11.381], [3.301, -1.333, 11.38], [-0.881, -1.331, 11.384], [3.294, -6.672, 11.384], [1.14, -5.332, 11.963], [-3.044, -5.335, 11.945], [1.134, -2.665, 11.945], [5.305, -5.338, 11.941], [5.315, -2.669, 11.947], [2.157, -3.986, 12.643], [-2.021, -4.006, 12.646], [2.156, -1.33, 12.646], [6.318, -4.015, 12.636], [2.144, -6.664, 12.634], [2.665, -5.336, 13.591], [-1.527, -5.336, 13.584], [2.654, -2.665, 13.582], [-1.534, -2.667, 13.582], [6.792, -2.666, 13.611], [-0.039, -8.431, 16.566], [0.845, -6.052, 16.702], [-2.54, -8.946, 16.705], [2.463, -7.919, 15.923], [3.245, -5.448, 15.936], [4.102, -9.734, 16.71], [4.883, -7.315, 16.622], [1.6, -10.281, 16.503], [6.641, -9.198, 16.518], [7.489, -6.826, 16.543], [0.243, -9.859, 19.146], [1.088, -7.46, 19.042], [1.924, -5.065, 19.036], [2.738, -9.319, 19.189], [3.578, -6.916, 19.267], [4.411, -11.194, 19.227], [5.246, -8.782, 19.074], [6.079, -6.383, 18.94], [-1.426, -7.991, 19.117], [7.748, -8.256, 19.259], [-0.032, -8.421, 21.676], [0.804, -6.02, 21.676], [-2.537, -8.955, 21.676], [2.474, -7.888, 21.676], [3.309, -5.486, 21.676], [4.144, -9.755, 21.676], [4.979, -7.354, 21.676], [1.639, -10.289, 21.676], [6.649, -9.222, 21.676], [7.484, -6.82, 21.676], [0.247, -9.844, 24.047], [1.082, -7.443, 24.047], [1.917, -5.042, 24.047], [2.752, -9.31, 24.047], [3.587, -6.909, 24.047], [4.422, -11.178, 24.047], [5.257, -8.777, 24.047], [6.092, -6.376, 24.047], [-1.423, -7.976, 24.047], [7.762, -8.243, 24.047]]}, "structure_relaxed_by_DFT": {"cell_angstrom": [[-4.175, -5.336, 0.0], [8.351, -2.668, 0.0], [0.0, 0.0, 29.547]], "elements": ["O", "O", "O", "O", "O", "Si", "Si", "Si", "Si", "Si", "O", "O", "O", "O", "O", "O", "O", "O", "O", "O", "Si", "Si", "Si", "Si", "Si", "O", "O", "O", "O", "O", "O", "O", "O", "O", "O", "Si", "Si", "Si", "Si", "Si", "O", "O", "O", "O", "O", "O", "O", "O", "O", "O", "Si", "Si", "Si", "Si", "Si", "O", "O", "O", "O", "O", "Zn", "Zn", "Zn", "Zn", "Zn", "Zn", "Zn", "Zn", "Zn", "Zn", "Zn", "Zn", "Zn", "Zn", "Zn", "Zn", "Zn", "Zn", "Zn", "Zn", "Zn", "Zn", "Zn", "Zn", "Zn", "Zn", "Zn", "Zn", "Zn", "Zn", "Zn", "Zn", "Zn", "Zn", "Zn", "Zn", "Zn", "Zn", "Zn", "Zn"], "positions_angstrom": [[0.577, -4.003, 5.5], [4.752, -6.671, 5.5], [0.577, -1.336, 5.5], [4.752, -4.003, 5.5], [0.577, -6.671, 5.5], [4.276, -5.337, 6.406], [0.1, -5.337, 6.406], [4.276, -2.669, 6.406], [0.1, -2.669, 6.406], [-4.075, -5.337, 6.406], [3.252, -4.002, 7.15], [-0.924, -4.002, 7.15], [3.252, -1.334, 7.15], [-0.924, -1.334, 7.15], [3.252, -6.67, 7.15], [1.236, -5.336, 7.694], [-2.939, -5.336, 7.694], [1.236, -2.668, 7.694], [5.412, -5.336, 7.694], [5.412, -2.668, 7.694], [2.095, -4.002, 8.477], [-2.08, -4.002, 8.477], [2.095, -1.334, 8.477], [6.271, -4.002, 8.477], [2.095, -6.67, 8.477], [2.899, -5.336, 9.29], [-1.277, -5.336, 9.29], [2.899, -2.668, 9.29], [-1.277, -2.668, 9.29], [7.074, -2.668, 9.29], [0.815, -4.002, 9.776], [4.99, -6.67, 9.775], [0.815, -1.334, 9.776], [4.991, -4.002, 9.775], [0.816, -6.67, 9.776], [4.179, -5.336, 10.578], [0.004, -5.336, 10.579], [4.179, -2.668, 10.578], [0.003, -2.668, 10.58], [-4.172, -5.336, 10.579], [3.315, -4.002, 11.354], [-0.861, -4.002, 11.355], [3.315, -1.334, 11.355], [-0.862, -1.334, 11.356], [3.314, -6.67, 11.355], [1.155, -5.335, 11.917], [-3.021, -5.336, 11.915], [1.155, -2.668, 11.917], [5.329, -5.336, 11.914], [5.331, -2.668, 11.916], [2.184, -4.001, 12.649], [-1.994, -4.003, 12.648], [2.183, -1.334, 12.649], [6.355, -4.004, 12.648], [2.18, -6.668, 12.647], [2.681, -5.337, 13.545], [-1.496, -5.335, 13.544], [2.682, -2.668, 13.544], [-1.5, -2.668, 13.546], [6.85, -2.668, 13.549], [-0.046, -8.418, 16.529], [0.797, -6.025, 16.615], [-2.546, -8.951, 16.64], [2.475, -7.892, 16.482], [3.298, -5.49, 16.496], [4.135, -9.749, 16.626], [4.966, -7.347, 16.627], [1.631, -10.281, 16.605], [6.64, -9.21, 16.672], [7.484, -6.814, 16.6], [0.243, -9.864, 19.128], [1.082, -7.471, 19.044], [1.919, -5.067, 19.049], [2.746, -9.331, 19.102], [3.579, -6.929, 19.083], [4.42, -11.2, 19.11], [5.251, -8.796, 19.105], [6.085, -6.392, 19.07], [-1.422, -8.0, 19.096], [7.763, -8.264, 19.102], [-0.04, -8.431, 21.486], [0.795, -6.03, 21.486], [-2.545, -8.965, 21.486], [2.466, -7.898, 21.486], [3.301, -5.497, 21.486], [4.136, -9.765, 21.486], [4.971, -7.364, 21.486], [1.63, -10.299, 21.486], [6.641, -9.232, 21.486], [7.476, -6.83, 21.486], [0.239, -9.854, 23.857], [1.074, -7.453, 23.857], [1.909, -5.052, 23.857], [2.744, -9.321, 23.857], [3.579, -6.919, 23.857], [4.414, -11.188, 23.857], [5.249, -8.787, 23.857], [6.084, -6.386, 23.857], [-1.432, -7.987, 23.857], [7.754, -8.253, 23.857]]}, "notes_on_the_results": {"known_limit": "The work to part is the strained film's, while the metal's surface energy is the unstrained one. The contact angle, the cap on the work of adhesion and any interface energy therefore mix the two, and may be biased where the strain changes the film's area by over 5%, as it does in this cell. The size of that bias wasn't calculated. "}, "run_times": ["search of a film's placings with PET-MAD (100 atoms): 75 s on 16 vCPUs (AMD EPYC).", "r²SCAN+rVV10 relaxation of a slab, 5 runs (40 to 100 atoms): 46 to 850 s each on 16 vCPUs (AMD EPYC, Intel Xeon).", "r²SCAN+rVV10 levels of a slab (100 atoms): 44 s on 16 vCPUs (AMD EPYC)."]}